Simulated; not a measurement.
{"formula": "Fe3Al", "space_group": "Immm", "property": "optical response and colour of a metal", "method": {"name": "r²SCAN", "program": "dft", "known_error": "In our tests on 21 metals, its reflectance near 633 nm missed the measured one by 4 percentage points in the median, but by 19 to 28 in copper, TiN and AuAl₂, and in an earlier test by 38 in VN."}, "notes": ["The spectrum is that of independent particles, without local fields or spin–orbit coupling. The free electrons' damping isn't calculated, but taken as 0.1 eV. The transitions between bands are smeared by 0.1 eV, and their lifetimes, which would smooth peaks and dips, are left out.", "A reflectance is a flat surface's at normal incidence, and the colour is that of its mirror reflection in daylight. They and ε are means over polarisations. The film is free-standing and has that mean ε, and the sunlight is AM1.5G. The sphere is far smaller than the wavelength, and a value for a range is a mean over photon energy.", "These are the figures of the magnetic order that is given, and can change much with that order. The plasma energy and colour can be far off if the moments are false.", "The lowest plasmon is taken as the first energy at which ε₁ rises through zero with an ε₂ under 2, or under 5 if that zero is sharp. The strongest peak of energy loss can lie far higher. Over 8 eV ε₁ often grazes zero, so the plasmon can be many eV wide, and another zero could have counted. Its energy hasn't been tested against measurement.", "The remaining notes are on the crystal's structure and ground state.", "r²SCAN puts the magnetic metals Cr, Fe and Co too low in energy beside many of their compounds, so one that has been made can seem unstable, most of all where that element is among its competing phases.", "r²SCAN can give a metal moments that are too large, or that the real one lacks, and can choose the wrong order."], "caution": "The crystal's structure or ground state is in some doubt; see the notes after the results.", "values": {"unscreened_plasma_energy_of_free_electrons_eV": 5.84, "least_unscreened_plasma_energy_over_polarisations_eV": 5.56, "polarisation_of_plasmon_and_onset": "none, as they are those of the mean ε", "lowest_plasmon_eV": 17.41, "interband_onset_eV": null, "reflectance_percent": {"450 nm": 49, "550 nm": 55, "633 nm": 55, "650 nm": 55}, "permittivity_at_633_nm": {"ε1": -2.8, "ε2": 18}, "interband_ε2": {"0.5 eV": 41, "0.75 eV": 33, "1 eV": 28, "1.25 eV": 23, "1.5 eV": 19, "2 eV": 17, "3 eV": 12, "5 eV": 6.7}, "plasmonic_quality_−ε1/ε2_at_633_nm": 0.16, "colour_CIELAB": {"L*": 79, "a*": -1, "b*": 5, "C*": 5}, "sunlight_absorbed_by_an_opaque_piece_percent": 38, "daylight_through_a_10_nm_film_percent": 27, "width_of_hyperbolic_range_eV": 0.0, "absorption_of_a_small_sphere_in_water_um2_per_um3": {"400 to 700 nm": 18, "700 to 1350 nm": 6.0}, "mean_interband_ε2_from_800_to_2500_nm": 28}, "structure": {"cell": {"a": 3.018, "b": 4.052, "c": 7.977}, "sites": [["Fe", "2a", 0, 0, 0], ["Fe", "4j", 0.5, 0, 0.2405], ["Al", "2c", 0.5, 0.5, 0]], "relaxed_in": "r²SCAN", "starting_structure": "a calculated one from the Alexandria database"}, "ground_state": {"method": "r²SCAN", "program": "dft", "energy_above_hull_meV_per_atom": 19, "magnetic_order": "ferromagnetic"}, "notes_on_the_results": {"notes": ["The free electrons' plasma energy is 5.84 eV (5.9 along a, 5.6 along b and 6.1 along c). The mean ε₁ first rises through zero at 5.88 eV, but with an ε₂ of 4.5 that is too damped to count as a plasmon. With such a loss a zero counts only if its width is under a fifth of its energy, and this one's width is 2.17 eV. The lowest zero that is sharp, or has little loss, is the plasmon at 17.41 eV.", "Up to 8 eV, the mean ε₂ of the transitions between bands has a local peak of 6.8 at 6.7 eV. It is already over 1 at 0.3 eV, the lowest energy that is looked at, so no onset is given. A clear window, in which it stays under 1 just above the plasmon, is looked for only where the plasmon lies under 5 eV.", "At 633 nm, depending on the polarisation, it reflects 50% along a, 55% along b and 59% along c, a contrast of 9 points.", "The absorption of a small sphere of it in water has no strong, clear peak between 0.5 and 5 eV, but rises to 74 μm² per μm³ by 5 eV. The sphere's plasmon needs ε₁ near −3.5 and a small ε₂.", "From 2.84 eV to 3.37 eV, ε₁ is negative for one polarisation and positive for another, and that is the widest of several such stretches. But to count as hyperbolic it has to be larger in size than ε₂ in both, and no such range is 0.05 eV wide. Within that stretch it comes nearest at 3.08 eV, where ε is −1.5 + 11i along a, 1.4 + 13i along b and −1.2 + 11i along c.", "The remaining notes are on the crystal's structure and ground state.", "The crystal lies 19 meV per atom above another structure of this formula, one from our own calculations in space group R-3m."]}, "run_times": {"this_property": ["r²SCAN single point with independent-particle optics (4 atoms, 4,320 k-points, 32 empty bands, spin-polarised): 2.7 min on 16 vCPUs (AMD EPYC)."]}}